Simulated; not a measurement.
{"formula": "Mg6PdSn2", "space_group": "P-62m", "property": "relaxed structure and formation energy", "method": {"name": "r²SCAN", "program": "dft", "known_error": "On alloys and other crystals with few anions or none in our tests, it missed measured formation enthalpies by 0.05 eV per atom and volumes by 1.5% on average. Its competing phases and elements may have used any of our builds. Put on one zero, their energies agreed within 0.13 meV per atom in nine of ten, but about one magnetic run in fifty ended in another state."}, "notes": ["A learned potential took the relaxation's first steps, and DFT finished it. No distortion of lower symmetry was looked for, except any that an order of spins or orbitals brings, so the crystal may be unstable against one.", "The values with spin–orbit coupling rest on a further run, with no atom moved. All the others leave it out.", "The hull is built from a list of measured and predicted phases of these elements, in the same method. Most of those were relaxed by a learned potential and then loosely by DFT, which in a few left the potential's cell as it was.", "In our tests the cohesive energies of 22 transition metals missed by 0.4 eV per atom on average, and a compound carries its elements' errors in proportion.", "The states at the Fermi level are averaged over about 0.1 eV.", "A label such as Mg1 counts that element's sites, in the structure's order.", "The formation energy is relative to hcp Mg, fcc Pd (ferromagnetic in r²SCAN, unlike the real metal; the moments lower that metal by about 10 meV per Pd atom) and grey Sn.", "Our list of phases has no other structure of this formula, so none was compared.", "r²SCAN puts grey tin, the reference for Sn, about 0.1 eV per atom too far below white tin, the metal (against the real difference in Mehl et al., arXiv:2010.07168). So a metal's formation energy can be about 0.1 eV too high for each Sn atom, as our fit to measured intermetallics also finds, with a wide scatter. That changes its energy above the hull only where elemental Sn is a competing phase."], "structure": {"cell": {"a": 7.951, "c": 3.505}, "sites": [["Mg", "3f", 0.3644, 0, 0], ["Mg", "3g", 0.7468, 0, 0.5], ["Pd", "1a", 0, 0, 0], ["Sn", "2d", "1/3", "2/3", 0.5]], "relaxed_in": "r²SCAN", "before_relaxation": {"source": "a calculated one from the Open Quantum Materials Database", "space_group": "P-62m", "cell": {"a": 7.993, "c": 3.523}, "sites": [["Mg", "3f", 0.362, 0, 0], ["Mg", "3g", 0.7448, 0, 0.5], ["Pd", "1a", 0, 0, 0], ["Sn", "2d", "1/3", "2/3", 0.5]]}}, "values": {"formation_energy_eV_per_atom": -0.307, "energy_above_hull_meV_per_atom": 43, "cohesive_energy_eV_per_atom": 2.63, "band_gap_eV": 0.0, "states_at_fermi_level_per_eV_per_atom": 0.34, "unenhanced_sommerfeld_coefficient_mJ_per_K2_per_mol_of_atoms": 0.81, "density_g_per_cm3": 4.24, "volume_Å3_per_atom": 21.32, "magnetic_order": "none", "formation_energy_with_spin_orbit_eV_per_atom": -0.306, "band_gap_with_spin_orbit_eV": 0.0, "states_at_fermi_level_with_spin_orbit_per_eV_per_atom": 0.34, "dimensions_of_bonding": 3, "is_polar": false, "nearest_neighbours_Å": {"Mg–Pd": 2.67, "Mg–Sn": 3.02}, "neighbours": {"Mg1": "1 Pd at 2.90 Å, 4 Sn at 3.08 Å and 8 Mg (4 at 3.11, 2 at 3.50 and 2 at 3.51 Å)", "Mg2": "2 Pd at 2.67 Å (82° apart), 2 Sn at 3.02 Å and 10 Mg (4 at 3.11 and 6 at 3.49 to 3.51 Å)", "Pd": "9 Mg (6 at 2.67 and 3 at 2.90 Å)", "Sn": "9 Mg (3 at 3.02 and 6 at 3.08 Å) and 2 Sn at 3.50 Å"}, "shortest_distances_of_other_pairs_Å": {"Pd–Pd": 3.5}, "lowest_mixture_of_other_formulas": [{"formula": "Mg2Sn", "space_group": "Fm-3m", "share_of_atoms": 0.667, "formation_energy_eV_per_atom": -0.26, "structure_is_from": "the Materials Project"}, {"formula": "Mg2Pd", "space_group": "Fd-3m", "share_of_atoms": 0.333, "formation_energy_eV_per_atom": -0.528, "structure_is_from": "the Materials Project"}], "energy_above_that_mixture_meV_per_atom": 43}, "notes_on_the_results": {"notes": ["The relaxed crystal is itself among the listed phases, one from OQMD.", "No lower state came from starting with parallel or opposed spins."]}, "run_times": {"relaxation_and_ground_state": ["The learned potential PET-MAD, first guess at the structure, which DFT may not use (9 atoms): 11 s on 4 vCPUs (Intel Xeon).", "r²SCAN single point, 9 runs: from 8 s (9 atoms, 250 k-points, light settings) to 39 s (18 atoms, 5×5×5 k-mesh, spin-polarised, light settings) on 4 vCPUs (AMD EPYC), summing to 3.2 min.", "r²SCAN single point (18 atoms, 180 k-points, spin-polarised, light settings): 28 s on 16 vCPUs (AMD EPYC).", "r²SCAN relaxation (9 atoms, 275 k-points, 6 steps): 29 s on 4 vCPUs (AMD EPYC).", "r²SCAN relaxation (9 atoms, 504 k-points, 6 steps): 16 s on 16 vCPUs (AMD EPYC).", "r²SCAN single point with band energies (9 atoms, 275 k-points, bands at 140 k-points): 9 s on 16 vCPUs (AMD EPYC).", "r²SCAN single point with density of states (9 atoms, 128 k-points, 1,024-point k-mesh for the density of states): 15 s on 4 vCPUs (AMD EPYC).", "r²SCAN+SOC single point with density of states (9 atoms, 128 k-points, 1,024-point k-mesh for the density of states): 23 s on 16 vCPUs (AMD EPYC).", "Together these used 37 vCPU-minutes."]}}